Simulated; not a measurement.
{"formula": "In2TeSe4", "space_group": "I4/m", "property": "point defect", "of": {"defect": "Se vacancy"}, "method": {"name": "HSE06 supercell at one k-point, with the atoms held where r²SCAN+rVV10 left them after a search in PBEsol, and corrected for its size", "program": "VASP 6.6.1, with our DFT code for the band gap and the permittivities, and pydefect 0.10.1 for the correction", "known_error": "Seven anion vacancies' levels were 0.5 eV from measured ones on average."}, "notes": ["Charges from +2 to −2 were calculated, in a supercell of 56 atoms whose images lie 12.8 Å apart. There, at one mean-value k-point, away from Γ, VASP relaxed 13 defect structures with PBEsol, and then, with r²SCAN+rVV10, the best at each charge that the defect held. A relaxation stops, often at its first step in the second functional, once it is predicted to gain under 4 meV more in the first or 8 meV in the second, and that gain is counted. One that runs out of steps may have up to 50 meV left. The size correction (after Kumagai and Oba) uses a static permittivity of 10 to 23 by axis.", "Only the nearest neighbours are listed, so longer bonds may be left out.", "The remaining notes are on the crystal's structure and ground state.", "The gap in r²SCAN+rVV10 is typically 20 to 30% too narrow, by our tests."], "caution": "Some of these results are doubtful; see the notes after them.", "values": {"host_band_gap_eV": 2.05, "stable_charges": [2, 0, -2], "transition_levels": [{"charges": "+2/0", "above_valence_band_eV": 0.65, "below_conduction_band_eV": 1.4}, {"charges": "0/-2", "above_valence_band_eV": 1.78, "below_conduction_band_eV": 0.27}]}, "structure": {"cell": {"a": 7.566, "c": 6.965}, "sites": [["In", "4d", 0, 0.5, 0.25], ["Te", "2a", 0, 0, 0], ["Se", "8h", 0.1891, 0.3236, 0]], "relaxed_in": "r²SCAN+rVV10", "starting_structure": "a calculated one from the Alexandria database"}, "ground_state": {"method": "r²SCAN+rVV10", "program": "our DFT code", "energy_above_hull_meV_per_atom": 0, "magnetic_order": "none"}, "notes_on_the_results": {"notes": ["VASP then ran HSE06 on five of the defect's structures and on the perfect cell, with the atoms held. Those are the states that were stable in r²SCAN or might become so, and the hybrid hasn't tested any other charge. The valence-band top is the perfect cell's highest level, moved by r²SCAN's step from its k-point to the true top, and the gap of 2.1 eV is HSE06's by our DFT code. These values leave out spin–orbit coupling, which hardly changes the ground state's gap.", "As the Fermi level rises through the gap, the defect's charge goes from +2 to 0, then −2. (+2/0) lies 0.65 eV above the valence-band top and 1.40 eV below the conduction-band bottom. It takes more than one electron at once (negative U), and there the charge +1 lies 0.74 eV higher. (0/−2) lies 1.78 eV above the valence-band top and 0.27 eV below the conduction-band bottom. It takes more than one electron at once (negative U), and there the charge −1 lies 0.12 eV higher.", "Counting from the valence-band top, the study from r²SCAN+rVV10's energies, in the same gap, has (+2/0) at 0.52 eV; (0/−2) at 1.71 eV.", "At a charge of +2, one In atom nearby moves 1.0 Å away from the site, and then has 4 Se at 2.53 to 2.86 Å, while one other In atom moves 1.0 Å away from the site. At a charge of 0, one Te atom nearby moves 1.1 Å towards the site, and then has 2 Se at 2.79 to 3.02 Å and 2 In at 2.96 Å. At a charge of −2, its 2 nearest In (at first 2.62 Å away) move by 0.1 to 0.7 Å inwards, and its nearest Te (at first 2.84 Å away) moves about 0.4 Å inwards.", "That near the conduction-band bottom, and at so high a charge, (0/−2) may not lie in the gap at all, given the error of the correction for the cell's size."]}, "run_times": {"this_property": ["Our DFT code, r²SCAN single point, 2 runs (7 atoms): 5 s (45 k-points) and 33 s (192 k-points) on 4 vCPUs (Intel Xeon Platinum 8488C).", "Our DFT code, r²SCAN single point with band energies, 5 runs (7 atoms): from 5 s (45 k-points, bands at 43 k-points) to 15 s (45 k-points, bands at 57 k-points) on 4 vCPUs, summing to 53 s.", "Our DFT code, HSE06 single point with band energies (7 atoms, 45 k-points, bands at 7 k-points): 72 s on 16 vCPUs (Intel Xeon).", "Our DFT code, r²SCAN DFPT Γ-point phonons, permittivity and Born charges with their ground state (7 atoms, 72 k-points, 6×6×6 k-mesh for the density and further k-points of its own for the field's response): 3.3 min on 4 vCPUs (Intel Xeon Platinum 8375C).", "pydefect, finite-size charge corrections, 18 runs: 2 to 3 s each on 4 vCPUs, summing to 45 s.", "Its runs, timed or not, include those on the perfect crystal, and the semilocal search for the defect's structures."]}}